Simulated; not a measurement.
{"formula": "BaIn11Sn", "space_group": "C2/m", "property": "electric field gradients and quadrupole couplings", "method": {"name": "r²SCAN", "program": "dft", "known_error": "In our tests on 74 crystals, 83 quadrupole couplings of various elements lay typically 10% from the measured ones, and within 25% four times in five, though small ones can be far off."}, "notes": ["The gradients are for atoms at rest. Vzz is the tensor's principal value of largest size. A coupling is the size of eQVzz/h, for the isotope's tabulated quadrupole moment Q (Stone, IAEA, INDC(NDS)-0833, 2021). A site's number counts its element's sites in the structure's order.", "Spin–orbit coupling is left out, which can move the gradients at and beside In and Sn. In our tests it moved some heavy elements' by next to nothing, and Bi's in Bi₂Se₃ by over half.", "The remaining notes are on the crystal's structure and ground state.", "r²SCAN puts grey tin, the reference for Sn, about 0.1 eV per atom too far below white tin, the metal (against the real difference in Mehl et al., arXiv:2010.07168). So a metal's formation energy can be about 0.1 eV too high for each Sn atom, as our fit to measured intermetallics also finds, with a wide scatter. That changes its energy above the hull only where elemental Sn is a competing phase."], "caution": "Some of these results are doubtful; see the notes after them.", "structure": {"cell": {"a": 6.284, "b": 16.67, "c": 7.647, "beta": 113.04}, "sites": [["Ba", "2a", 0, 0, 0], ["In", "2d", 0, 0.5, 0.5], ["In", "4e", 0.25, 0.25, 0], ["In", "8j", 0.1034, 0.3896, 0.2177], ["In", "8j", 0.1741, 0.1783, 0.3592], ["Sn", "2c", 0, 0, 0.5]], "relaxed_in": "r²SCAN", "starting_structure": "a calculated one from the Alexandria database"}, "values": {"sites": {"Ba": {"Vzz_1e21_V_per_m2": -3.58, "asymmetry": 0.97, "isotope": "137Ba", "quadrupole_coupling_size_MHz": 20.4, "highest_NQR_line_MHz": 11.7}, "In1": {"Vzz_1e21_V_per_m2": 5.79, "asymmetry": 0.95, "Vzz_axis": "along b", "isotope": "115In", "quadrupole_coupling_size_MHz": 108, "highest_NQR_line_MHz": 16.6}, "In2": {"Vzz_1e21_V_per_m2": 2.5, "asymmetry": 0.72, "Vzz_axis": "at 59° to its shortest bond (to In)", "isotope": "115In", "quadrupole_coupling_size_MHz": 46.7, "highest_NQR_line_MHz": 7.45}, "In3": {"Vzz_1e21_V_per_m2": 4.39, "asymmetry": 0.8, "Vzz_axis": "at 79° to its shortest bond (to In)", "isotope": "115In", "quadrupole_coupling_size_MHz": 81.9, "highest_NQR_line_MHz": 12.9}, "In4": {"Vzz_1e21_V_per_m2": -7.44, "asymmetry": 0.59, "Vzz_axis": "at 35° to its shortest bond (to In)", "isotope": "115In", "quadrupole_coupling_size_MHz": 139, "highest_NQR_line_MHz": 22.5}, "Sn": {"Vzz_1e21_V_per_m2": -11.6, "asymmetry": 0.54}}}, "ground_state": {"method": "r²SCAN", "program": "dft", "energy_above_hull_meV_per_atom": 72, "magnetic_order": "none"}, "notes_on_the_results": {"notes": ["At In1, a coarser mesh of k-points changes the gradient by 6%.", "At In2, a coarser mesh of k-points changes the gradient by 14%.", "By Löwdin's projections, In1's p orbital along the axis of Vzz holds 0.57 electrons, and the two across it 0.65 each on average; In3's p orbital along the axis of Vzz holds 0.56 electrons, and the two across it 0.63 each on average; In4's p orbital along the axis of Vzz holds 0.63 electrons, and the two across it 0.51 each on average. These counts move charge from anions to cations, so they compare only between sites with like neighbours, and to about 0.03 electron. In our tests an imbalance of under 0.2 electron followed the gradient poorly.", "At Ba and Sn, a coarser mesh of k-points may change the gradient by up to a quarter, or by 0.04 × 10²¹ V/m² where it is small.", "Where the asymmetry is near 1, Vzz's sign and axis say little."]}, "run_times": {"this_property": ["r²SCAN single point with electric field gradients, 2 runs (13 atoms): 15 s (270 k-points) and 30 s (560 k-points) on 16 vCPUs (AMD EPYC).", "r²SCAN single point (13 atoms, 240 k-points): 24 s on 16 vCPUs (AMD EPYC).", "Together these used 18 vCPU-minutes."]}}